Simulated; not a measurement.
{"formula": "HoCrB4", "space_group": "Pbam", "property": "magnetic moments under pressure", "method": {"name": "r²SCAN, from cells of slightly less and more volume with the shape and atoms relaxed, at 0 K", "program": "our DFT code", "known_error": "In our tests of r²SCAN on three strongly magnetic metals, the net moment's fall with pressure was within 12% of the measured one in two of them, but three times too small in YFe₂, and in 29 crystals whose d ln m/d ln V was 1 or more, another meta-GGA found no magnetic order in half, and typically differed by a factor of two in the rest; none of those tests used our PAW files with 4f in the core."}, "notes": ["The remaining notes are on the crystal's structure and ground state.", "Ho is calculated as trivalent, with its 4f electrons held in the core, so their moment and levels are left out. Its PAW file is pslibrary's, regenerated with an added f projector that was set by agreement with VASP.", "r²SCAN can give a metal moments that are too large, or that the real one lacks, and can choose the wrong order."], "structure": {"cell": {"a": 5.92, "b": 11.447, "c": 3.439}, "sites": [["Ho", "4g", 0.1243, 0.1513, 0], ["Cr", "4g", 0.1265, 0.4172, 0], ["B", "4h", 0.0249, 0.6914, 0.5], ["B", "4h", 0.1134, 0.5467, 0.5], ["B", "4h", 0.1371, 0.9678, 0.5], ["B", "4h", 0.2171, 0.8153, 0.5]], "relaxed_in": "r²SCAN", "starting_structure": "a calculated one from the Materials Project"}, "values": {"log_moment_slope_with_log_volume": 2.15, "hydrostatic_bulk_modulus_GPa": 207}, "ground_state": {"method": "r²SCAN", "program": "our DFT code", "energy_above_hull_meV_per_atom": 0, "magnetic_order_without_4f_moments": "antiferromagnetic"}, "notes_on_the_results": {"notes": ["With 2% less and more volume (steps of 0.02 in ln V), and the shape and atoms relaxed, in the same magnetic order, the pressure changes by +4.31 and −3.97 GPa, which is a bulk modulus of 207 GPa. Each 1% of volume changes a by 0.30%, b by 0.30% and c by 0.40%.", "The integral of the spin density's size, which is 0.36 μB per atom, changes by −4.30% when squeezed and by +4.31% when stretched, so d ln m/d ln V is 2.15."]}, "run_times": {"this_property": ["Our DFT code, r²SCAN relaxation in a fixed cell, 6 runs (24 atoms, 360 k-points, spin-polarised): from 51 s (2 steps) to 94 s (4 steps) on 16 vCPUs (AMD EPYC), summing to 7.1 min."]}}